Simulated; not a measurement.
{"formula": "LaNb6Sn6", "space_group": "Immm", "property": "Mössbauer parameters", "of": {"nucleus": "119Sn"}, "method": {"name": "r²SCAN", "program": "dft", "known_error": "In our tests its isomer shifts missed 27 measured ones by 0.12 mm/s on average, and its splittings were typically a quarter off, and too large for tin(II)."}, "notes": ["The parameters are for atoms at rest. Velocities are for the γ ray of 23.87 keV. The splitting has the sign of eQVzz, for the excited level's tabulated quadrupole moment Q of −132 mb (Stone, IAEA, INDC(NDS)-0833, 2021). A site's number counts its element's sites in the structure's order.", "The isomer shift is against CaSnO₃ or SnO₂, from the density at the nucleus by a straight line that is fitted to the measured shifts of 27 sites. How well it ranks similar crystals hasn't been tested.", "Spin–orbit coupling is left out, which can move the gradients at and beside Sn. In our tests it moved some heavy elements' by next to nothing, and Bi's in Bi₂Se₃ by over half."], "structure": {"cell": {"a": 5.824, "b": 9.636, "c": 10.065}, "sites": [["La", "2a", 0, 0, 0], ["Nb", "4h", 0, 0.2472, 0.5], ["Nb", "8k", 0.25, 0.25, 0.25], ["Sn", "4g", 0, 0.3354, 0], ["Sn", "4i", 0, 0, 0.335], ["Sn", "4j", 0.5, 0, 0.1667]], "relaxed_in": "r²SCAN", "starting_structure": "a calculated one from the Alexandria database"}, "values": {"sites": {"Sn1": {"isomer_shift_mm_per_s": 1.78, "quadrupole_splitting_mm_per_s": -1.11, "Vzz_1e21_V_per_m2": 13.4, "asymmetry": 0.0, "Vzz_axis": "along b (along its bonds to La and Sn)"}, "Sn2": {"isomer_shift_mm_per_s": 1.86, "quadrupole_splitting_mm_per_s": 2.1, "Vzz_1e21_V_per_m2": -24.3, "asymmetry": 0.52, "Vzz_axis": "along b"}, "Sn3": {"isomer_shift_mm_per_s": 1.79, "quadrupole_splitting_mm_per_s": 1.83, "Vzz_1e21_V_per_m2": -21.0, "asymmetry": 0.58, "Vzz_axis": "along b"}}, "mean_isomer_shift_mm_per_s": 1.81}, "ground_state": {"method": "r²SCAN", "program": "dft", "energy_above_hull_meV_per_atom": 0, "magnetic_order": "none"}, "notes_on_the_results": {"notes": ["By Löwdin's projections, Sn1's valence shell holds 1.35 s and 2.85 p electrons, of which the p orbital along the axis of Vzz holds 0.85 electrons, and the two across it 1.00 each on average; Sn2's valence shell holds 1.33 s and 2.75 p electrons, of which the p orbital along the axis of Vzz holds 1.08 electrons, and the two across it 0.83 each on average; Sn3's valence shell holds 1.30 s and 2.83 p electrons, of which the p orbital along the axis of Vzz holds 1.09 electrons, and the two across it 0.87 each on average. These counts move charge from anions to cations, so they compare only between sites with like neighbours, and to about 0.03 electron. In our tests such counts followed large changes of a gradient, but not always those of about 10%. In a few test crystals an s electron was worth about +3.6 mm/s of shift, and a p electron −0.4."]}, "run_times": {"this_property": ["r²SCAN single point with electric field gradients, 2 runs (13 atoms): 13 s (320 k-points) and 23 s (768 k-points) on 16 vCPUs (AMD EPYC).", "r²SCAN single point (13 atoms, 320 k-points): 18 s on 16 vCPUs (AMD EPYC).", "Together these used 14 vCPU-minutes."]}}